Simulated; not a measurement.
{"formula": "AgCuS", "space_group": "Pnma", "property": "point defect", "of": {"defect": "N on S's site"}, "method": {"name": "r²SCAN supercell at one k-point, searched from several starting structures in PBEsol, corrected for its size, and set against HSE06's band edges", "program": "VASP 6.6.1, with our DFT code for the band edges and the permittivity, and pydefect 0.10.1 for the correction", "known_error": "Twenty-four acceptors' levels were 0.26 eV from measured ones on average, and mostly too deep; formation energies were 0.5 eV off for Schottky and Frenkel pairs, nearly all in halides, and a like calculation of neutral oxygen vacancies was 0.8 eV off."}, "notes": ["Charges from +1 to −1 were calculated, in a supercell of 48 atoms whose images lie 10.3 Å apart. There, at one mean-value k-point, away from Γ, VASP relaxed nine defect structures with PBEsol, and then, with r²SCAN, the best at each charge that the defect held. A relaxation stops, often at its first step in the second functional, once it is predicted to gain under 4 meV more in the first or 8 meV in the second, and that gain is counted. One that runs out of steps may have up to 50 meV left. The size correction (after Kumagai and Oba) uses a static permittivity of 12 to 22 by axis.", "Aligned by the mean electrostatic potential, HSE06's valence-band top lies 0.68 eV below r²SCAN's, and its conduction-band bottom 0.12 eV below r²SCAN's, whose gap is 0.66 eV with the supercell's settings. Unless it is said below, a deep level stays put while those edges move, so its depth changes by that edge's shift.", "N₂ is taken as no richer than at 1000 K and 1 bar, and all else is at 0 K.", "Only the nearest neighbours are listed, so longer bonds may be left out.", "The remaining notes are on the crystal's structure and ground state.", "A measured crystal that otherwise matches it is reported with a distortion to a lower symmetry, which the calculated one lacks.", "r²SCAN puts Cu's and Ag's filled d levels too high, so such a compound's gap is typically 0.6 to 1.1 eV too narrow, and can close."], "caution": "Some of these results are doubtful; see the notes after them.", "values": {"host_band_gap_eV": 1.22, "stable_charges": [0, -1], "transition_levels": [{"charges": "0/-1", "above_valence_band_eV": 0.03, "below_conduction_band_eV": 1.19, "kind": "shallow acceptor"}], "formation_energy_with_fermi_level_at_valence_band_top_eV": {"0": 3.63, "-1": 3.66}, "formation_energy_with_fermi_level_in_mid_gap_eV": 3.05, "growth_for_these_energies": {"favours_the_defect": "most", "chemical_potentials_from_elements_at_0_K_eV": {"N": -1.03, "S": -0.42}, "in_equilibrium_with": ["the phases into which the crystal would decompose, in its place", "N₂ gas at 1000 K and 1 bar", "solid Cu₃S₂ (structure by analogy)", "solid CuS from our own calculations"]}}, "structure": {"cell": {"a": 8.156, "b": 3.98, "c": 6.577}, "sites": [["Ag", "4c", 0.0127, 0.25, 0.1787], ["Cu", "4c", 0.24, 0.25, 0.8015], ["S", "4c", 0.2268, 0.25, 0.4519]], "relaxed_in": "r²SCAN", "starting_structure": "a measured one from the Crystallography Open Database"}, "ground_state": {"method": "r²SCAN", "program": "our DFT code", "energy_above_hull_meV_per_atom": 17, "magnetic_order": "none"}, "notes_on_the_results": {"notes": ["The level (0/−1) is shallow: no deeper state of its hole was found by a search that began in PBEsol, and a hydrogen-like model with a calculated band mass of 0.58 free-electron masses binds it by roughly 0.033 eV.", "At a charge of −1, it has 3 Cu at 1.88 to 1.92 Å and 2 Ag at 2.18 to 2.22 Å, where S had 3 Cu at 2.24 to 2.30 Å and 2 Ag at 2.50 Å, and lies 0.3 Å off the site.", "These energies put the crystal 17 meV per atom above its competing phases of other formulas, which is within the functional's error, so it is taken as level with them, which narrows the chemical potentials' range or fixes them.", "At a charge of +1 at least one starting structure didn't settle, or rearranged the whole cell, and is left out.", "With the Fermi level at the valence-band top, the formation energy is 4.27 eV at a charge of +1. By these runs that charge is never stable, and in a larger cell the defect may not keep it.", "The remaining notes are on the crystal's structure and ground state.", "The crystal's relaxation began in space group Pmc2_1 with 12 atoms in the primitive cell, and ended within 0.03 Å of the higher symmetry of space group Pnma."]}, "run_times": {"this_property": ["Our DFT code, r²SCAN single point (12 atoms, 54 k-points): 10 s on 4 vCPUs (AMD EPYC).", "Our DFT code, HSE06 single point with band energies (12 atoms, 72 k-points, bands at 2 k-points): 2.3 min on 16 vCPUs (AMD EPYC).", "Our DFT code, r²SCAN single point with band energies (12 atoms, 108 k-points, bands at 4 k-points): 13 s on 4 vCPUs (AMD EPYC).", "Our DFT code, r²SCAN DFPT Γ-point phonons, permittivity and Born charges with their ground state (12 atoms, 200 k-points, further k-points of its own for the field's response): 2.1 min on 16 vCPUs (AMD EPYC).", "pydefect, finite-size charge corrections, 8 runs: 3 to 4 s each on 4 vCPUs (AMD EPYC), summing to 29 s.", "Its runs, timed or not, include those on the perfect crystal, and any on an element, but not those behind its hull of competing phases."]}}